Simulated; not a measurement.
{"material": "amorphous SiO₂/largely crystalline HfO₂ with an oxide layer of 75% Lu and 25% La", "family": "dipole layers between amorphous silica and largely crystalline hafnia", "design": {"dopant": "La", "codopant": "Lu", "share": 75}, "added_cations_1e14_per_cm2": {"La": 1.81, "Lu": 5.44}, "method": "Learned potentials made this structure. NEP89 quenched the two films, and PET-MAD relaxed them, and then, with every mass set to 25 u, melted the middle of the stack at 5000 K, held it at 3200 K for 4.5 ps, cooled it to 1400 K in 9 ps and then to 100 K, and relaxed it. r²SCAN at 500 eV (PAW, Γ point, dipole correction) then relaxed it for up to 12 steps, towards 0.12 eV/Å. Atoms tagged 0 stayed where the potentials put them, and those tagged 2 moved as one body. The undoped stacks' and crystalline oxides' values were calculated beforehand in the DFT code, with the same PAW files. A threshold shift is the vacuum step of a blank, which is the same stack with a layer of HfO₂, less this stack's.", "check_against_measurements": "This method missed its check: for six elements, differences between mean shifts were 0.32 V off, where 0.25 was allowed and predicting no change gives 0.44. That supports a large change's direction, and not its size. The other quantities are unchecked. No measured shift was compared for Lu.", "limits": "There is no silicon channel, gate metal or fixed charge, and the layer was put at the interface by hand. The potentials have no explicit long-range electrostatics. PET-MAD's energies favour large dipoles more than r²SCAN's do, so it probably exaggerates differences between layers. The slab's free faces can set its gap. The melt's height is fixed by an assumed volume for each oxide, which the added thickness mostly repeats.", "note": "This is one small glass. Its step scatters from glass to glass by 0.6 to 1.2 V, depending on the layer, so only the mean of many is a prediction. A state's shares are as the DFT code divides it among the atoms, and another division would give other shares.", "zero_of_the_shifts": "The blank only adds HfO₂ to HfO₂, which should shift nothing, yet its vacuum step lies 0.26 ± 0.05 V from that of the stack with no layer, for an unknown cause. So the zero of these shifts is unsure by about that much, and those from the blank were mostly more negative than the measured ones.", "threshold_shift_of_all_cells_V": {"mean": -0.294, "standard_error": 0.073, "cells": 128, "mean_from_the_stack_with_no_layer": -0.029}, "r2SCAN": {"vacuum_step_hafnia_less_silica_eV": -0.25, "slab_gap_eV": 4.39, "highest_filled_state_shares": {"Si": 0.0, "O": 0.95, "Hf": 0.05, "Lu": 0.0, "La": 0.0}, "lowest_empty_state_shares": {"Si": 0.28, "O": 0.68, "Hf": 0.01, "Lu": 0.03, "La": 0.0}, "threshold_shift_V": -0.991, "largest_force_left_eV_per_angstrom": 0.108, "dopants": {"La": {"effective_coordination_number": 5.97, "oxygen_bond_angstrom": 2.41, "share_of_its_oxygens_on_Si": 0.0, "share_of_its_oxygens_on_Hf": 0.92}, "Lu": {"effective_coordination_number": 5.1, "oxygen_bond_angstrom": 2.201, "share_of_its_oxygens_on_Si": 0.55, "share_of_its_oxygens_on_Hf": 0.36}}, "Si_O_Si_bridges": 43, "oxygens_on_one_Si": 10, "O_O_bonds": 0}, "structure_from_the_learned_potentials": {"cell_angstrom": [10.5, 10.5, 29.0], "elements": "Si Si O O O O Si Si O Si Si Si O O Si O O O O O Si Si Si O Si Si O O Si Si O Si O O O O O Si Si O O O O O O O O O O O Si O Si O O O Si O O O Si O O O O O O O O Si Si O O O O O Hf Hf Hf O O O Hf O O O O O Hf O Hf O Hf O O O O Hf O O Hf O Hf Hf Hf O O Hf Hf O Hf O O O O O Hf O O O O O Hf Hf Hf O Hf O Hf O O O O O O Hf O O O O O Hf O Hf Lu O Lu Lu O La O O O O O Lu O La O O Lu O Lu O", "tags": "11101110100010000010101010011111000100001110011001001010010111100110010111211111121212222121212112221222111211222212111221212112221111222222112111111111111111111111", "positions_angstrom": [[1.119, 9.771, 12.345], [8.103, 1.059, 9.106], [2.13, 5.752, 9.516], [2.651, 1.291, 7.127], [0.737, 8.195, 12.182], [9.183, 2.441, 12.704], [4.692, 8.602, 12.31], [8.625, 1.405, 6.018], [7.497, 0.689, 12.544], [2.862, 2.906, 7.058], [1.826, 6.92, 8.411], [10.411, 3.842, 5.968], [4.117, 7.249, 12.973], [6.499, 3.457, 7.291], [7.624, 4.631, 7.335], [4.256, 3.054, 6.136], [7.015, 5.874, 6.511], [8.949, 10.359, 5.595], [6.413, 6.437, 10.963], [7.37, 8.236, 5.47], [8.976, 0.99, 11.969], [3.783, 0.12, 7.165], [3.076, 4.486, 9.857], [3.461, 9.398, 6.134], [7.392, 7.606, 11.448], [7.291, 8.768, 8.676], [8.755, 1.414, 7.661], [8.462, 10.263, 15.612], [10.184, 7.211, 12.989], [8.101, 3.826, 10.066], [1.907, 2.525, 13.267], [4.294, 5.868, 13.806], [2.096, 7.242, 5.265], [6.136, 8.044, 7.786], [7.091, 1.838, 5.532], [0.089, 5.675, 12.942], [9.135, 4.276, 6.881], [0.604, 6.722, 5.752], [6.324, 7.329, 6.322], [3.176, 3.6, 8.516], [1.793, 10.232, 13.742], [10.136, 0.017, 12.601], [7.415, 2.423, 9.601], [7.843, 4.937, 8.899], [9.776, 2.42, 5.386], [7.844, 8.229, 10.062], [1.752, 8.313, 9.253], [1.421, 3.504, 6.551], [3.222, 7.095, 7.587], [9.63, 3.856, 10.449], [3.409, 7.758, 6.109], [8.639, 8.682, 7.717], [5.826, 5.055, 11.469], [4.869, 7.239, 5.6], [4.068, 8.67, 10.81], [10.0, 7.893, 5.487], [8.78, 8.806, 6.068], [1.991, 10.188, 10.993], [7.026, 10.352, 8.924], [7.079, 4.019, 11.405], [3.094, 3.405, 12.653], [5.61, 5.107, 13.098], [2.382, 3.705, 11.129], [5.224, 0.85, 6.94], [3.758, 9.966, 8.626], [3.1, 4.872, 13.366], [4.556, 4.77, 10.505], [0.204, 5.249, 5.131], [0.657, 6.54, 7.369], [2.884, 9.32, 9.886], [5.748, 2.313, 6.419], [9.128, 0.746, 10.353], [9.307, 5.517, 16.296], [6.432, 0.489, 17.915], [7.838, 2.446, 23.863], [0.26, 2.251, 15.891], [10.452, 7.322, 16.327], [5.075, 3.994, 19.562], [8.166, 9.974, 17.615], [0.964, 5.874, 20.194], [9.36, 1.004, 17.974], [2.588, 5.95, 23.857], [9.895, 7.863, 19.756], [10.28, 2.449, 23.806], [0.715, 9.325, 16.513], [7.84, 5.944, 23.858], [2.582, 9.45, 23.861], [10.234, 7.701, 21.849], [8.985, 7.698, 23.436], [10.059, 7.88, 14.455], [6.398, 9.446, 22.336], [5.913, 4.169, 17.795], [8.986, 0.695, 23.438], [8.892, 6.097, 19.743], [7.511, 4.192, 22.046], [8.884, 7.97, 17.628], [3.76, 2.247, 15.898], [3.732, 0.697, 23.436], [4.984, 0.696, 21.851], [7.513, 0.693, 22.05], [4.688, 7.846, 16.432], [4.984, 7.695, 21.849], [3.732, 7.698, 23.433], [3.734, 4.198, 23.438], [2.212, 9.266, 18.056], [1.569, 0.613, 18.418], [3.848, 9.682, 19.39], [1.148, 5.95, 22.33], [10.442, 0.624, 19.65], [5.994, 7.827, 17.999], [6.398, 5.944, 22.335], [7.512, 7.697, 22.048], [4.984, 4.196, 21.853], [10.235, 0.697, 21.85], [3.466, 7.353, 18.376], [10.281, 5.95, 23.803], [1.985, 5.903, 18.359], [6.216, 2.417, 20.279], [8.939, 9.618, 19.612], [2.262, 7.701, 22.042], [2.263, 0.7, 22.045], [6.255, 9.383, 20.256], [6.397, 2.443, 22.336], [9.341, 3.51, 16.567], [1.146, 9.45, 22.331], [5.874, 1.221, 14.739], [5.296, 0.64, 19.646], [10.276, 9.45, 23.805], [1.149, 2.449, 22.333], [2.587, 2.45, 23.862], [3.487, 9.408, 16.506], [8.633, 3.717, 18.433], [0.95, 9.381, 20.212], [5.838, 5.939, 20.059], [5.023, 9.446, 23.804], [8.985, 4.194, 23.433], [5.029, 2.446, 23.81], [5.031, 5.95, 23.809], [7.833, 9.446, 23.869], [2.263, 4.199, 22.046], [6.195, 8.384, 15.421], [10.042, 4.327, 19.74], [10.235, 4.195, 21.848], [4.979, 7.892, 19.723], [0.027, 0.239, 15.146], [4.575, 9.866, 13.255], [5.754, 2.259, 16.717], [3.608, 1.04, 14.167], [0.549, 2.513, 20.171], [7.465, 5.944, 17.877], [6.365, 8.549, 12.285], [7.653, 3.114, 15.516], [3.252, 4.482, 18.934], [1.641, 6.291, 16.425], [4.457, 6.129, 15.363], [0.261, 3.794, 12.191], [0.628, 4.325, 18.02], [2.253, 2.598, 17.522], [8.667, 7.321, 12.337], [4.488, 2.605, 12.763], [6.794, 9.9, 14.19], [4.33, 2.089, 18.627], [6.882, 2.628, 13.495], [0.827, 7.662, 18.363]]}, "structure_after_r2SCAN": {"cell_angstrom": [10.5, 10.5, 29.0], "elements": "Si Si O O O O Si Si O Si Si Si O O Si O O O O O Si Si Si O Si Si O O Si Si O Si O O O O O Si Si O O O O O O O O O O O Si O Si O O O Si O O O Si O O O O O O O O Si Si O O O O O Hf Hf Hf O O O Hf O O O O O Hf O Hf O Hf O O O O Hf O O Hf O Hf Hf Hf O O Hf Hf O Hf O O O O O Hf O O O O O Hf Hf Hf O Hf O Hf O O O O O O Hf O O O O O Hf O Hf Lu O Lu Lu O La O O O O O Lu O La O O Lu O Lu O", "tags": "11101110100010000010101010011111000100001110011001001010010111100110010111211111121212222121212112221222111211222212111221212112221111222222112111111111111111111111", "positions_angstrom": [[0.988, 9.603, 12.246], [8.088, 1.058, 9.089], [2.099, 5.762, 9.519], [2.651, 1.291, 7.127], [0.589, 8.042, 11.997], [9.019, 2.294, 12.661], [4.545, 8.381, 12.198], [8.625, 1.405, 6.018], [7.365, 0.493, 12.403], [2.862, 2.906, 7.058], [1.826, 6.92, 8.411], [10.411, 3.842, 5.968], [3.932, 7.037, 12.844], [6.499, 3.457, 7.291], [7.624, 4.631, 7.335], [4.256, 3.054, 6.136], [7.015, 5.874, 6.511], [8.949, 10.359, 5.595], [6.298, 6.319, 10.808], [7.37, 8.236, 5.47], [8.858, 0.853, 11.914], [3.783, 0.12, 7.165], [2.986, 4.457, 9.85], [3.461, 9.398, 6.134], [7.282, 7.45, 11.364], [7.291, 8.768, 8.676], [8.755, 1.414, 7.661], [8.177, 9.987, 15.448], [10.069, 7.06, 12.848], [8.06, 3.798, 10.052], [1.819, 2.293, 13.08], [4.125, 5.675, 13.707], [2.096, 7.242, 5.265], [6.136, 8.044, 7.786], [7.091, 1.838, 5.532], [0.038, 5.545, 12.89], [9.135, 4.276, 6.881], [0.604, 6.722, 5.752], [6.324, 7.329, 6.322], [3.176, 3.6, 8.516], [1.616, 9.985, 13.678], [10.002, -0.154, 12.502], [7.368, 2.407, 9.561], [7.843, 4.937, 8.899], [9.776, 2.42, 5.386], [7.781, 8.202, 10.063], [1.683, 8.344, 9.158], [1.421, 3.504, 6.551], [3.222, 7.095, 7.587], [9.585, 3.79, 10.438], [3.409, 7.758, 6.109], [8.639, 8.682, 7.717], [5.744, 4.966, 11.424], [4.869, 7.239, 5.6], [3.977, 8.475, 10.682], [10.0, 7.893, 5.487], [8.78, 8.806, 6.068], [1.942, 10.099, 10.972], [7.026, 10.352, 8.924], [7.018, 3.962, 11.37], [2.993, 3.216, 12.49], [5.503, 4.993, 13.043], [2.238, 3.597, 11.019], [5.224, 0.85, 6.94], [3.758, 9.966, 8.626], [2.97, 4.646, 13.257], [4.45, 4.672, 10.517], [0.204, 5.249, 5.131], [0.657, 6.54, 7.369], [2.841, 9.281, 9.837], [5.748, 2.313, 6.419], [9.125, 0.729, 10.301], [8.966, 5.235, 16.055], [6.052, 0.153, 17.707], [7.387, 2.099, 23.645], [-0.043, 1.94, 15.681], [10.097, 7.021, 16.134], [4.668, 3.661, 19.368], [7.794, 9.653, 17.432], [0.557, 5.523, 19.971], [8.968, 0.708, 17.791], [2.137, 5.603, 23.638], [9.476, 7.521, 19.531], [9.828, 2.102, 23.587], [0.351, 9.026, 16.421], [7.389, 5.597, 23.64], [2.13, 9.102, 23.642], [9.782, 7.354, 21.631], [8.533, 7.351, 23.217], [9.878, 7.778, 14.28], [5.946, 9.098, 22.117], [5.522, 3.86, 17.612], [8.534, 0.348, 23.219], [8.486, 5.756, 19.506], [7.06, 3.845, 21.828], [8.497, 7.652, 17.404], [3.469, 1.985, 15.726], [3.28, 0.35, 23.218], [4.532, 0.349, 21.633], [7.062, 0.346, 21.831], [4.35, 7.658, 16.28], [4.533, 7.348, 21.63], [3.28, 7.352, 23.214], [3.283, 3.851, 23.219], [1.811, 8.935, 17.934], [1.207, 0.305, 18.275], [3.449, 9.342, 19.25], [0.697, 5.604, 22.111], [10.047, 0.304, 19.439], [5.632, 7.53, 17.82], [5.947, 5.598, 22.116], [7.061, 7.35, 21.829], [4.532, 3.849, 21.634], [9.784, 0.35, 21.632], [3.072, 7.035, 18.186], [9.829, 5.603, 23.584], [1.603, 5.572, 18.132], [5.813, 2.075, 20.068], [8.54, 9.286, 19.39], [1.81, 7.354, 21.823], [1.812, 0.353, 21.826], [5.854, 9.041, 20.044], [5.946, 2.096, 22.118], [9.065, 3.228, 16.388], [0.694, 9.103, 22.112], [5.623, 1.026, 14.553], [4.898, 0.295, 19.441], [9.825, 9.103, 23.587], [0.697, 2.102, 22.114], [2.135, 2.102, 23.643], [3.108, 9.17, 16.398], [8.251, 3.406, 18.199], [0.534, 9.02, 19.982], [5.429, 5.598, 19.852], [4.571, 9.098, 23.585], [8.534, 3.847, 23.215], [4.577, 2.098, 23.591], [4.579, 5.602, 23.59], [7.382, 9.099, 23.65], [1.811, 3.852, 21.828], [5.84, 8.232, 15.26], [9.645, 4.002, 19.526], [9.783, 3.848, 21.629], [4.581, 7.549, 19.529], [-0.255, -0.101, 15.006], [4.373, 9.67, 13.081], [5.442, 1.967, 16.559], [3.388, 0.834, 13.987], [0.128, 2.189, 19.956], [7.071, 5.605, 17.63], [6.223, 8.321, 12.237], [7.347, 2.892, 15.366], [2.856, 4.148, 18.719], [1.277, 5.982, 16.201], [4.218, 5.898, 15.268], [0.152, 3.622, 12.215], [0.234, 3.993, 17.778], [1.906, 2.262, 17.333], [8.55, 7.053, 12.206], [4.393, 2.441, 12.572], [6.558, 9.716, 14.054], [3.959, 1.759, 18.426], [6.678, 2.451, 13.368], [0.42, 7.289, 18.156]]}, "run_times": ["melt and quench of 2 cells with the learned potential PET-MAD, 64 runs (164 atoms): 2,063 to 4,478 s each on 4 vCPUs (AMD EPYC, Intel Xeon).", "r²SCAN relaxation, 128 runs (164 atoms): 134 to 1,118 s each on 16 vCPUs (AMD EPYC, Intel Xeon).", "HSE06 single point, 4 runs (164 atoms): 460 to 933 s each on 16 vCPUs (AMD EPYC, Intel Xeon)."]}